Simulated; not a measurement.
{"formula": "Rb2MgPo2", "space_group": "Ibam", "property": "spin–orbit splittings at the band edges", "method": {"name": "r²SCAN with spin–orbit coupling", "program": "dft", "known_error": "In our tests on 11 semiconductors with no atom heavier than tellurium, r²SCAN's split-off energies were typically 5% under the measured ones (in Carrier and Wei, arXiv:cond-mat/0403409), while its gaps are usually too narrow, and its spin splittings have had only one test against measurement (Sakano et al., arXiv:1205.3005)."}, "notes": ["The bands, and so the gap, were made self-consistent with spin–orbit coupling, with no atom moved.", "The crystal has an inversion, which with time reversal keeps every level twofold, so no band's spins are split.", "The remaining notes are on the crystal's structure and ground state.", "Nearly all the compounds of Po from which the hull is built are copies of like elements' compounds, so a missing competing phase is likelier than usual.", "Without spin–orbit coupling, the gap in r²SCAN+rVV10 of a compound of Pb, Bi or Po can be far wider than the real one, as it is in PbTe and Bi₂Te₃.", "With spin–orbit coupling a gap in r²SCAN+rVV10 is usually too narrow, so it needn't be nearer the real one than the gap without."], "structure": {"cell": {"a": 7.848, "b": 14.974, "c": 7.284}, "sites": [["Rb", "8j", 0.1732, 0.3566, 0], ["Mg", "4a", 0, 0, 0.25], ["Po", "8j", 0.1982, 0.1084, 0]], "relaxed_in": "r²SCAN+rVV10", "starting_structure": "a guess, made by putting other elements into another crystal's structure, with its cell estimated from like compounds, by learned potentials and a fit to DFT's volumes"}, "values": {"r²SCAN_gap_without_the_coupling_eV": 2.03, "r²SCAN_gap_with_the_coupling_eV": 1.58, "valence_top_at": "Γ", "conduction_bottom_at": "Γ", "valence_spin_splitting_meV": 0, "valence_spin_splitting_coefficient_α_eV_Å": 0, "conduction_spin_splitting_meV": 0, "conduction_spin_splitting_coefficient_α_eV_Å": 0}, "ground_state": {"method": "r²SCAN+rVV10", "program": "dft", "energy_above_hull_meV_per_atom": 0, "magnetic_order": "none"}, "notes_on_the_results": {"notes": ["Without the coupling, neither edge is a threefold level that lies clear of the other bands, so no split-off energy is given."]}, "run_times": {"this_property": ["r²SCAN single point, 2 runs (10 atoms): 19 s (32 k-points) and 26 s (96 k-points) on 4 vCPUs (Intel Xeon).", "r²SCAN single point with band energies, 2 runs (10 atoms, 32 k-points): 19 s (bands at 8 k-points) and 33 s (bands at 30 k-points) on 4 vCPUs (Intel Xeon).", "r²SCAN+SOC single point with band energies (10 atoms, 32 k-points, with a search for the band edges over many further k-points): 3.1 min on 16 vCPUs (Intel Xeon).", "Together these used 56 vCPU-minutes."]}}